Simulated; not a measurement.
{"step": "CHCC* → CH* + C2*", "face": "C49-TiSi₂(021)", "about": "Part of a network of reactions for the thermal atomic layer deposition of TiSi2 on itself. The slab was cut from the crystal at rev-vdW-DF2's lattice (a = 3.537, b = 13.585, c = 3.572 Å), and is 8.6 Å thick, with its lowest 56% of atoms held and Si outermost. In rev-vdW-DF2 it had the lowest surface energy, by only 0.1%, of 34 endings of 9 low-index faces that aren't polar, each in its smallest cell, at chemical potentials midway between those of the film's equilibria with its two neighbouring solids. In rev-vdW-DF2's tests of this slab with Cl, CO and an adatom, a finer k-mesh than the energies' moved an energy of adsorption by up to 0.010 eV (0.7%), a wider cell (where the site was the same) by 0.01 eV (0.8%), and more held layers by 0.04 eV (3.3%), where the percentages are of those energies' mean size. By rev-vdW-DF2's static energies this ending would take up more Si even at the film's Si-poor limit, so a lone fragment here binds to a face that would probably be partly covered. The solid TiSi2 of a cycle's reactions is the usual form, against which this one's static energy is -0.015 eV an atom in rev-vdW-DF2. The film is taken to be this form of the crystal, though it may grow in another, or be amorphous.", "method": "Plane-wave PAW DFT in our DFT code. rev-vdW-DF2 made the structures and vibrations, from starts that learned potentials proposed, and r²SCAN+rVV10, optB88-vdW and RPBE are single points on those structures. optB88-vdW is close kin to rev-vdW-DF2, so their agreement shows little, and RPBE has no dispersion, so it binds large fragments too weakly. A star marks what is adsorbed. Each fragment is alone in its cell on a clean face, where a film that grows is crowded and rough. Energies are electronic, with no zero-point energy unless they say so. The slab is Ti30Si60, with its lowest 50 atoms held, in a cell of 1.36 nm² by 22.5 Å, with a dipole correction. Its k-mesh is 2×2 shifted for structures and 3×3 for energies, which are extrapolated from a Gaussian smearing of 0.2 eV. Each energy had a search for lower electronic states. rev-vdW-DF2's also tested for a magnet, and the other methods have spin only where it found one. Wavenumbers are with the slab held still, so by the reduced mass the stretch of a bond to one of its atoms is too low, by up to about half where that atom is much the lighter. Reactants and products are each at their lowest found, and apart, from runs that aren't among those timed here. Atoms count as bonded within 1.22 times the sum of their covalent radii plus 0.1 Å, and hollows of different stacking aren't told apart.", "search": "The learned potential PET-MAD began 18 scans and 40 guesses with the bonds half made, and refined the lowest, which it also tried at 24 other places. Another learned potential climbed from 32 copies of the lowest tops. DFT tried 2 of the lowest paths, and a lower one may exist. Moves between sites and conformers are taken to be faster than the step. One calculator jumped between all these structures, which is the likely cause of any warning on its trajectory's energy.", "known_errors": ["Against 15 barriers of small molecules on Ru, Rh, Ir and NiAl, derived from measurements (three are those of functionals that match molecular beams, one of them RPBE), the mean absolute error was 0.41 eV (46% of the mean size) in rev-vdW-DF2, 0.50 (55%) in r²SCAN+rVV10, 0.35 (39%) in optB88-vdW and 0.16 (18%) in RPBE. On average rev-vdW-DF2 put the 7 from the gas 0.56 eV (77%) too low, the 5 splittings on the surface 0.29 eV (31%) too low and the 3 recombinations 0.28 eV (22%) too high. In rev-vdW-DF2, 29 differences between them of over 0.2 eV (0.87 on average) were 58% off, and 86% had the right sign. So rev-vdW-DF2 missed our pass mark (0.2 eV and 25%, with differences under 50% off and 85% right in sign). RPBE met it. Trends between faces are barely tested. No measured case had a halogen, a precursor or a large ligand, or was on Mo or a silicide.", "A random 162 steps were searched again on PET-MAD alone, about three times as hard and from another seed. In rev-vdW-DF2 its top was over 0.1 eV lower (about 14% of a typical barrier) in 24, and that much higher in 11. Only 10 of the lower ones were converged saddles that lead to the products, and those were at most 0.5 eV lower.", "As a test of the program alone, VASP made r²SCAN+rVV10 single points on the same structures for 1099 steps of smaller fragments without spin. Its barriers differed from our DFT code's by a mean 0.004 eV (0.6% of their mean size), and by at most 0.03."], "outcome": "The top is a saddle that was converged on DFT's forces, with a negative curvature along its mode. DFT relaxations from its two sides gave the structures before and after it. Those could stop at 0.05 eV/Å, so either may be a shelf and no true minimum.", "top_above_the_reactants_eV": {"rev-vdW-DF2": 1.49, "r²SCAN+rVV10": 1.68, "optB88-vdW": 1.51, "RPBE": 1.6, "range": "0.19 eV, 12% of their mean size (0.19 eV without RPBE)"}, "reaction_energy_eV": {"rev-vdW-DF2": 0.15, "r²SCAN+rVV10": 0.05, "optB88-vdW": 0.21, "RPBE": 0.09, "range": "0.16 eV, 128% of their mean size (0.16 eV without RPBE)", "signs": "agree"}, "rates": {"about": "By transition-state theory, at kT/h over the highest in free energy of the top and the two sides, with no tunnelling, diffusion or count of equivalent paths. Where two fragments meet, a constant is per site, and is to be multiplied by both coverages. The adsorbate's atoms vibrate harmonically on a rigid slab, with imaginary modes and those under 50 cm⁻¹ raised to that, which understates the entropy of what is loosely bound.", "°C": [200, 300, 400], "forward": {"rev-vdW-DF2_zero_point_change_to_the_top_eV": -0.09, "rev-vdW-DF2_prefactor_over_the_top_at_300_°C_per_s": "5.1e+12", "log10_rate_constant_per_s": {"rev-vdW-DF2": [-2.3, 0.4, 2.2], "r²SCAN+rVV10": [-4.3, -1.3, 0.8], "optB88-vdW": [-2.5, 0.2, 2.1], "RPBE": [-3.4, -0.6, 1.5], "range": [2.0, 1.7, 1.4], "range_without_RPBE": [2.0, 1.7, 1.4]}}, "backward": {"rev-vdW-DF2_zero_point_change_to_the_top_eV": -0.03, "rev-vdW-DF2_prefactor_over_the_top_at_300_°C_per_s": "8.9e+12", "log10_rate_constant_per_s": {"rev-vdW-DF2": [-1.1, 1.4, 3.2], "r²SCAN+rVV10": [-4.2, -1.2, 1.0], "optB88-vdW": [-0.7, 1.7, 3.4], "RPBE": [-2.8, 0.0, 1.9], "range": [3.5, 2.9, 2.4], "range_without_RPBE": [3.5, 2.9, 2.4]}}}, "in_rev-vdW-DF2": {"apart": {"CHCC*": "C to 1 Si and 2 Ti; C to 1 Ti; C to 1 Si and 1 Ti", "CH*": "C to 2 Si and 2 Ti", "C2*": "C to 2 Si and 1 Ti (×2)"}, "along_the_path": {"before": {"eV_against_the_top_on_the_structures_mesh": -0.91, "parting_C2–C3_Å": 1.46, "bonded": "C to 1 Si and 2 Ti; C to 1 Si and 1 Ti (×2)"}, "top": {"eV_against_the_top_on_the_structures_mesh": 0.0, "parting_C2–C3_Å": 2.12, "bonded": "C to 1 Si and 2 Ti (×2); C to 1 Si and 1 Ti"}, "after": {"eV_against_the_top_on_the_structures_mesh": -0.28, "parting_C2–C3_Å": 2.92, "bonded": "C to 1 Si and 2 Ti (×2); C to 1 Si and 1 Ti"}}, "at_the_top": {"bonds_to_the_slab_Å": {"C1–Si(s)": [1.85], "C1–Ti(s)": [2.26, 2.36], "C2–Si(s)": [1.89], "C2–Ti(s)": [2.09], "C3–Si(s)": [1.84], "C3–Ti(s)": [2.22, 2.36]}, "own_bonds_Å": {"C1–C2": 1.36, "C3–H4": 1.09}, "bader_charge_e": -3.16, "bader_charges_e": {"C1": -1.11, "C2": -0.85, "C3": -1.29, "H4": 0.08}, "work_function_eV": {"clean": 4.95, "with_it": 4.88}, "d_band_centre_of_the_bonded_atoms_when_clean_eV": 1.01, "largest_move_of_a_slab_atom_Å": 0.29, "wavenumbers_cm-1": "337i 252 368 382 482 522 565 600 630 817 1314 3056", "structure_Å": "C1 0.00 0.00 0.42; C2 0.21 -1.34 0.56; C3 2.25 -1.89 0.44; H4 2.13 -2.44 1.38; Ti(s) -1.46 1.25 -0.95; Ti(s) 1.18 -0.95 -1.26; Si(s) 1.11 1.45 0.13; Si(s) -0.60 -2.82 -0.29; Ti(s) 3.63 -3.17 -0.97; Si(s) 3.51 -0.58 0.14"}}, "run_times": ["a search for a fragment's poses with the learned potential PET-MAD (94 atoms): 632 s on 16 vCPUs (AMD EPYC).", "a search for a step's saddles with the learned potential PET-MAD (94 atoms): 766 s on 16 vCPUs (Intel Xeon).", "rev-vdW-DF2 search for a saddle and its ends in our DFT code, with the learned potential PET-MAD choosing the steps (94 atoms): 631 s on 16 vCPUs (Intel Xeon).", "rev-vdW-DF2 relaxation of a slab in our DFT code (90 atoms): 52 s on 16 vCPUs (Intel Xeon).", "rev-vdW-DF2 single point on a slab in our DFT code, with a search for lower electronic states, 3 runs (90 to 94 atoms): 19 to 250 s each on 16 vCPUs (AMD EPYC).", "r²SCAN+rVV10 single point on a slab in our DFT code, with a search for lower electronic states, 2 runs (90 to 94 atoms): 108 to 239 s each on 16 vCPUs (AMD EPYC, Intel Xeon).", "optB88-vdW single point on a slab in our DFT code, with a search for lower electronic states, 2 runs (90 to 94 atoms): 40 to 46 s each on 16 vCPUs (AMD EPYC).", "RPBE single point on a slab in our DFT code, with a search for lower electronic states, 2 runs (90 to 94 atoms): 41 to 59 s each on 16 vCPUs (AMD EPYC, Intel Xeon).", "searches for saddles and their ends with a learned potential, and not DFT (94 atoms): 13 s on one shared H100.", "rev-vdW-DF2 force constants of an adsorbate by finite differences in our DFT code (94 atoms): 1,254 s on 16 vCPUs (Intel Xeon)."]}